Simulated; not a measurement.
{"material": "amorphous SiO₂/largely crystalline HfO₂ with an oxide layer of Sr", "family": "dipole layers between amorphous silica and largely crystalline hafnia", "design": {"dopant": "Sr", "codopant": null, "share": 50}, "added_cations_1e14_per_cm2": {"Sr": 7.26}, "method": "Learned potentials made this structure. NEP89 quenched the two films, and PET-MAD relaxed them, and then, with every mass set to 25 u, melted the middle of the stack at 5000 K, held it at 3200 K for 4.5 ps, cooled it to 1400 K in 9 ps and then to 100 K, and relaxed it. r²SCAN at 500 eV (PAW, Γ point, dipole correction) then relaxed it for up to 12 steps, towards 0.12 eV/Å. Atoms tagged 0 stayed where the potentials put them, and those tagged 2 moved as one body. The undoped stacks' and crystalline oxides' values were calculated beforehand in the DFT code, with the same PAW files. A threshold shift is the vacuum step of a blank, which is the same stack with a layer of HfO₂, less this stack's.", "check_against_measurements": "This method missed its check: for six elements, differences between mean shifts were 0.32 V off, where 0.25 was allowed and predicting no change gives 0.44. That supports a large change's direction, and not its size. The other quantities are unchecked. Measured with Sr alone, in other stacks: the most negative of five caps of unknown dose (Kirsch et al., Applied Physics Letters, 2008), whose shifts were 0.25 to 0.6 V in size (Sivasubramani et al., VLSI Symposium 2007).", "limits": "There is no silicon channel, gate metal or fixed charge, and the layer was put at the interface by hand. The potentials have no explicit long-range electrostatics. PET-MAD's energies favour large dipoles more than r²SCAN's do, so it probably exaggerates differences between layers. The slab's free faces can set its gap. The melt's height is fixed by an assumed volume for each oxide, which the added thickness mostly repeats.", "note": "This is one small glass. Its step scatters from glass to glass by 0.6 to 1.2 V, depending on the layer, so only the mean of many is a prediction. A state's shares are as the DFT code divides it among the atoms, and another division would give other shares.", "zero_of_the_shifts": "The blank only adds HfO₂ to HfO₂, which should shift nothing, yet its vacuum step lies 0.26 ± 0.05 V from that of the stack with no layer, for an unknown cause. So the zero of these shifts is unsure by about that much, and those from the blank were mostly more negative than the measured ones.", "threshold_shift_of_all_cells_V": {"mean": -1.185, "standard_error": 0.085, "cells": 127, "mean_from_the_stack_with_no_layer": -0.909}, "r2SCAN": {"vacuum_step_hafnia_less_silica_eV": 0.072, "slab_gap_eV": 3.841, "highest_filled_state_shares": {"O": 0.94, "Si": 0.0, "Hf": 0.05, "Sr": 0.01}, "lowest_empty_state_shares": {"O": 0.42, "Si": 0.01, "Hf": 0.56, "Sr": 0.02}, "threshold_shift_V": -1.302, "largest_force_left_eV_per_angstrom": 0.1, "dopants": {"Sr": {"effective_coordination_number": 5.51, "oxygen_bond_angstrom": 2.545, "share_of_its_oxygens_on_Si": 0.56, "share_of_its_oxygens_on_Hf": 0.56}}, "Si_O_Si_bridges": 43, "oxygens_on_one_Si": 10, "O_O_bonds": 0}, "structure_from_the_learned_potentials": {"cell_angstrom": [10.5, 10.5, 29.0], "elements": "O Si O O Si Si O O O O O Si O Si O Si O O Si O O O O Si Si O Si O Si O Si O O O Si Si O O Si O O O Si O Si O Si Si Si O O O Si Si O O O Si O O O O O O O Si O O O O O O O O O Hf Hf O O O O O O O O Hf O O O O O O O Hf O O O O O O Hf Hf O O O O Hf O Hf Hf O O O Hf Hf O O O O Hf O O O Hf O Hf O O O Hf Hf Hf O Hf O Hf O Hf Hf Hf Hf O O Hf O O Sr Sr O O Sr O O Sr Sr O O Sr Sr Sr", "tags": "1000001100100110001011011011110010101011100100010011000011100010000010102122111222221221122212122111122111111221111212211121222222222211112211111111111111111111", "positions_angstrom": [[10.396, 0.977, 10.047], [5.124, 1.172, 6.214], [5.323, 3.706, 8.552], [8.865, 1.651, 5.917], [7.66, 2.62, 6.436], [10.136, 1.412, 6.888], [7.925, 4.967, 14.343], [1.652, 9.565, 10.401], [8.237, 4.099, 6.184], [4.528, 6.225, 8.558], [9.76, 9.503, 11.659], [8.641, 9.618, 8.044], [7.549, 8.554, 5.193], [3.838, 1.173, 12.065], [3.228, 2.675, 11.905], [0.167, 6.698, 8.578], [8.772, 8.165, 7.342], [3.753, 8.69, 9.02], [2.924, 10.081, 9.461], [9.89, 0.076, 7.766], [9.652, 3.448, 10.462], [3.725, 0.472, 10.557], [0.75, 8.021, 7.782], [8.27, 9.922, 11.189], [0.475, 10.48, 11.176], [2.434, 0.303, 8.078], [6.217, 7.701, 11.484], [7.022, 9.104, 11.821], [2.407, 3.655, 10.926], [3.404, 4.606, 10.049], [5.025, 7.752, 8.603], [9.002, 6.321, 5.374], [7.303, 6.624, 12.174], [10.246, 2.674, 7.916], [6.691, 1.974, 11.624], [6.013, 2.256, 8.749], [0.882, 0.846, 12.451], [3.163, 4.462, 7.155], [0.032, 2.525, 9.554], [1.526, 4.687, 11.81], [8.876, 7.442, 14.398], [3.552, 1.296, 5.834], [1.809, 5.321, 6.853], [3.268, 0.336, 13.312], [9.44, 5.14, 6.402], [1.423, 5.681, 8.406], [2.34, 0.419, 6.468], [0.768, 5.451, 13.091], [8.935, 7.883, 5.734], [7.305, 10.165, 7.32], [6.129, 1.632, 10.159], [9.7, 5.649, 12.569], [4.047, 4.688, 8.547], [1.264, 8.144, 6.233], [5.156, 1.198, 7.852], [0.493, 4.634, 6.132], [6.186, 7.637, 9.796], [8.379, 6.217, 13.475], [7.158, 3.439, 11.864], [9.471, 5.82, 7.88], [0.996, 1.225, 6.063], [10.416, 8.448, 5.33], [10.327, 6.933, 10.082], [2.024, 6.709, 5.986], [6.22, 2.295, 5.724], [6.49, 9.203, 6.272], [7.465, 2.416, 8.04], [5.609, 8.139, 7.127], [8.26, 9.628, 9.601], [2.268, 9.375, 5.946], [1.623, 2.836, 9.793], [5.518, 10.246, 5.537], [4.313, 5.006, 23.757], [5.538, 4.775, 20.192], [6.798, 10.255, 21.99], [8.273, 3.256, 23.376], [4.494, 6.406, 19.615], [2.763, 7.51, 19.234], [0.668, 4.42, 14.324], [1.548, 3.252, 21.991], [4.315, 8.504, 23.754], [6.795, 3.257, 21.994], [9.52, 3.264, 21.789], [4.316, 1.505, 23.754], [8.096, 5.675, 19.079], [5.683, 5.006, 22.284], [4.273, 10.258, 21.797], [6.053, 10.385, 17.91], [3.155, 4.835, 19.348], [1.548, 6.752, 21.993], [1.873, 1.5, 23.804], [9.568, 1.508, 23.743], [9.72, 10.111, 17.42], [0.434, 5.003, 22.276], [1.692, 5.021, 16.928], [7.127, 8.507, 23.805], [1.872, 5.0, 23.806], [4.902, 2.788, 17.798], [0.383, 8.64, 20.151], [3.325, 1.139, 19.299], [1.454, 0.609, 14.43], [0.437, 8.502, 22.274], [4.269, 6.758, 21.798], [5.287, 6.713, 17.875], [5.168, 8.696, 20.024], [8.137, 10.404, 14.906], [4.059, 1.124, 17.069], [1.616, 6.769, 13.332], [6.787, 10.386, 19.697], [0.438, 1.502, 22.273], [7.128, 1.505, 23.804], [3.62, 9.592, 17.721], [9.614, 3.467, 17.028], [9.884, 10.301, 19.417], [4.331, 3.076, 19.638], [1.873, 8.504, 23.804], [0.332, 1.363, 20.128], [6.797, 6.755, 21.994], [1.55, 10.253, 21.988], [0.79, 3.378, 16.065], [7.523, 8.193, 16.649], [4.664, 8.312, 15.439], [9.566, 5.008, 23.75], [9.175, 9.076, 15.741], [9.568, 8.504, 23.745], [8.274, 6.754, 23.378], [4.268, 3.261, 21.799], [9.52, 6.756, 21.789], [7.126, 5.005, 23.807], [3.018, 3.251, 23.383], [8.274, 10.254, 23.374], [5.685, 1.505, 22.283], [9.524, 10.256, 21.789], [3.02, 10.252, 23.38], [0.027, 1.892, 14.829], [5.603, 8.493, 17.097], [0.26, 5.278, 20.075], [1.484, 5.958, 18.678], [3.02, 6.752, 23.383], [5.686, 8.506, 22.282], [3.329, 9.644, 19.667], [8.191, 8.866, 19.712], [0.774, 9.404, 15.07], [9.246, 7.056, 19.666], [8.236, 1.087, 19.202], [4.742, 7.709, 12.024], [2.492, 7.137, 11.104], [7.672, 1.44, 16.667], [7.981, 0.935, 11.773], [10.351, 6.969, 17.952], [9.297, 2.962, 12.994], [5.317, 0.936, 15.671], [2.326, 1.752, 16.066], [8.358, 5.335, 10.301], [5.773, 9.856, 13.978], [5.427, 1.354, 12.475], [5.735, 1.572, 20.249], [2.394, 7.54, 15.479], [8.194, 5.77, 16.658], [9.065, 3.417, 19.487]]}, "structure_after_r2SCAN": {"cell_angstrom": [10.5, 10.5, 29.0], "elements": "O Si O O Si Si O O O O O Si O Si O Si O O Si O O O O Si Si O Si O Si O Si O O O Si Si O O Si O O O Si O Si O Si Si Si O O O Si Si O O O Si O O O O O O O Si O O O O O O O O O Hf Hf O O O O O O O O Hf O O O O O O O Hf O O O O O O Hf Hf O O O O Hf O Hf Hf O O O Hf Hf O O O O Hf O O O Hf O Hf O O O Hf Hf Hf O Hf O Hf O Hf Hf Hf Hf O O Hf O O Sr Sr O O Sr O O Sr Sr O O Sr Sr Sr", "tags": "1000001100100110001011011011110010101011100100010011000011100010000010102122111222221221122212122111122111111221111212211121222222222211112211111111111111111111", "positions_angstrom": [[10.367, 0.968, 10.001], [5.124, 1.172, 6.214], [5.323, 3.706, 8.552], [8.865, 1.651, 5.917], [7.66, 2.62, 6.436], [10.136, 1.412, 6.888], [7.853, 4.89, 14.218], [1.623, 9.554, 10.374], [8.237, 4.099, 6.184], [4.528, 6.225, 8.558], [9.747, 9.504, 11.646], [8.641, 9.618, 8.044], [7.549, 8.554, 5.193], [3.778, 1.162, 12.063], [3.204, 2.678, 11.9], [0.167, 6.698, 8.578], [8.772, 8.165, 7.342], [3.753, 8.69, 9.02], [2.908, 10.07, 9.459], [9.89, 0.076, 7.766], [9.636, 3.443, 10.446], [3.69, 0.477, 10.545], [0.75, 8.021, 7.782], [8.253, 9.915, 11.19], [0.448, 10.484, 11.136], [2.434, 0.303, 8.078], [6.208, 7.691, 11.439], [7.018, 9.075, 11.808], [2.391, 3.651, 10.911], [3.401, 4.591, 10.037], [5.025, 7.752, 8.603], [9.002, 6.321, 5.374], [7.256, 6.578, 12.098], [10.246, 2.674, 7.916], [6.63, 1.937, 11.596], [6.013, 2.256, 8.749], [0.86, 0.884, 12.376], [3.163, 4.462, 7.155], [0.026, 2.52, 9.55], [1.505, 4.699, 11.761], [8.795, 7.371, 14.313], [3.552, 1.296, 5.834], [1.809, 5.321, 6.853], [3.183, 0.296, 13.271], [9.44, 5.14, 6.402], [1.423, 5.681, 8.406], [2.34, 0.419, 6.468], [0.698, 5.4, 13.049], [8.935, 7.883, 5.734], [7.305, 10.165, 7.32], [6.104, 1.561, 10.126], [9.647, 5.612, 12.486], [4.047, 4.688, 8.547], [1.264, 8.144, 6.233], [5.156, 1.198, 7.852], [0.493, 4.634, 6.132], [6.204, 7.634, 9.759], [8.32, 6.154, 13.385], [7.077, 3.42, 11.765], [9.471, 5.82, 7.88], [0.996, 1.225, 6.063], [10.416, 8.448, 5.33], [10.316, 6.939, 10.074], [2.024, 6.709, 5.986], [6.22, 2.295, 5.724], [6.49, 9.203, 6.272], [7.465, 2.416, 8.04], [5.609, 8.139, 7.127], [8.256, 9.622, 9.596], [2.268, 9.375, 5.946], [1.615, 2.823, 9.777], [5.518, 10.246, 5.537], [3.965, 4.896, 23.63], [5.21, 4.68, 20.055], [6.449, 10.145, 21.862], [7.924, 3.146, 23.249], [4.182, 6.317, 19.49], [2.442, 7.419, 19.065], [0.56, 4.315, 14.223], [1.199, 3.142, 21.863], [3.967, 8.394, 23.626], [6.446, 3.146, 21.866], [9.171, 3.154, 21.662], [3.967, 1.395, 23.627], [7.788, 5.563, 18.92], [5.334, 4.896, 22.157], [3.924, 10.147, 21.67], [5.751, 10.286, 17.795], [2.834, 4.737, 19.218], [1.199, 6.642, 21.866], [1.525, 1.39, 23.677], [9.219, 1.398, 23.615], [9.462, 10.039, 17.311], [0.086, 4.893, 22.148], [1.432, 4.981, 16.807], [6.779, 8.397, 23.678], [1.524, 4.89, 23.678], [4.677, 2.694, 17.707], [0.048, 8.52, 20.02], [3.028, 1.036, 19.145], [1.328, 0.553, 14.38], [0.089, 8.391, 22.146], [3.92, 6.648, 21.671], [4.988, 6.625, 17.753], [4.84, 8.583, 19.896], [7.957, 10.345, 14.764], [3.89, 1.014, 16.974], [1.526, 6.717, 13.347], [6.475, 10.284, 19.596], [0.089, 1.392, 22.145], [6.78, 1.394, 23.676], [3.343, 9.481, 17.565], [9.429, 3.369, 16.906], [9.568, 10.196, 19.311], [4.02, 2.985, 19.52], [1.525, 8.394, 23.677], [0.012, 1.259, 19.996], [6.448, 6.645, 21.867], [1.202, 10.143, 21.86], [0.626, 3.283, 15.984], [7.285, 8.13, 16.464], [4.441, 8.224, 15.323], [9.218, 4.898, 23.622], [8.991, 9.029, 15.62], [9.219, 8.394, 23.618], [7.925, 6.644, 23.25], [3.919, 3.151, 21.672], [9.172, 6.646, 21.661], [6.777, 4.895, 23.68], [2.67, 3.141, 23.256], [7.925, 10.144, 23.247], [5.336, 1.395, 22.155], [9.175, 10.146, 21.661], [2.671, 10.142, 23.253], [-0.125, 1.803, 14.736], [5.379, 8.378, 16.975], [-0.072, 5.18, 19.95], [1.173, 5.868, 18.576], [2.671, 6.641, 23.256], [5.337, 8.396, 22.155], [3.016, 9.545, 19.509], [7.859, 8.747, 19.569], [0.598, 9.363, 14.99], [8.92, 6.941, 19.549], [7.923, 0.975, 19.086], [4.73, 7.736, 11.965], [2.457, 7.154, 11.175], [7.428, 1.348, 16.558], [7.941, 0.925, 11.748], [10.034, 6.865, 17.817], [9.21, 2.946, 12.952], [5.13, 0.876, 15.547], [2.151, 1.672, 15.984], [8.332, 5.31, 10.25], [5.61, 9.746, 13.909], [5.375, 1.322, 12.453], [5.411, 1.461, 20.124], [2.181, 7.468, 15.57], [8.048, 5.692, 16.533], [8.788, 3.297, 19.358]]}, "run_times": ["melt and quench of 2 cells with the learned potential PET-MAD, 64 runs (160 atoms): 2,060 to 5,392 s each on 4 vCPUs (AMD EPYC, Intel Xeon).", "r²SCAN relaxation, 127 runs (160 atoms): 83 to 706 s each on 16 vCPUs (AMD EPYC, Intel Xeon).", "HSE06 single point, 4 runs (160 atoms): 406 to 810 s each on 16 vCPUs (AMD EPYC, Intel Xeon)."]}